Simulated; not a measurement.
{"subject": "a clean grain boundary", "material": "Hf (hcp)", "boundary": "(20-25)[1-210] symmetric tilt boundary", "method": "Plane-wave PAW DFT in our DFT code, at 0 K, without vibrations or spin–orbit coupling. The cell is a periodic bicrystal of 72 atoms, with two equivalent boundaries about 15 Å apart. r²SCAN relaxed its atoms (to 0.01 eV/Å, from a shaken start in place of the program's test for saddles) and its third vector, with the other two held at r²SCAN's bulk lattice. The boundary's energy is the bicrystal's excess over the perfect crystal, on the same k-points in the plane. The work of separation is the energy to part one boundary into two faces in the same repeat, so it has no plastic work and no larger reconstruction. The faces are as the cut leaves them, and may keep part of the boundary. r²SCAN relaxed the faces on a coarser mesh, and their energy is on the bicrystal's. The values in PBEsol and RPBE are single points on r²SCAN's structures, scaled evenly to each method's own bulk volume. The bicrystal's mesh has 64 k-points, a Gaussian smearing of 0.15 eV is extrapolated to none, and the smooth cutoff's middle is 450 eV in r²SCAN, 450 eV in PBEsol and 450 eV in RPBE. The search for lower electronic states was on for these energies.", "search": "Potentials only proposed the structures. 1,380 trials, many with annealing, varied the grains' slide and the boundary's number of atoms, in repeats of up to 2 coincidence cells. Most ran on the learned potential NEP89, and the learned potential PET-MAD ranked the best. The first two searches, which were independent, ended on the same energy. r²SCAN relaxed 3 candidates, and this is the lowest that ended soundly, or the simplest within 0.003 J/m² plus 0.7% of it. The cut is the weakest that the potential found among 47 flat and wavy ones, with the two weakest compared in r²SCAN.", "lab_check": "This sort missed its lab check, of clean boundaries in metals. The median of three of our higher-energy boundaries stood for a polycrystal. The energies were measured hot, and ours are at 0 K. Works of separation are unchecked.", "our_tests": "These are of samples from all our crystals. Of 62 boundaries searched again, about three times as long and from other seeds, 4 fell by 3 to 5% in energy and no other by over 1%. In 30, grains 1.7 times as thick changed the energy by 1.3% on average (at most 6.5%), and the excess volume by 0.03 Å (10% of its mean). Relaxing 13 again, with no symmetry and the program's own tolerances and test for saddles, left 12 within 0.5%, while one grain of the other transformed. On six, VASP's r²SCAN was within 3% of our DFT code's in the work of separation, and in the energy within 4%, or 0.003 J/m² for a twin of 0.02.", "doubts": ["Some of these results are doubtful; see the notes after them."], "geometry": {"relation": "The upper grain is the lower one turned by 180° about the boundary's normal.", "disorientation_deg": 72, "lower_grain's_directions": {"x": "[1-210]", "y": "[50-5-4]"}, "r²SCAN_lattice_constants_A": [3.198, 3.198, 5.047], "in_series": ["symmetric tilt about [1-210], at 72° (the tilt angle, which is 0° on (0001))"]}, "boundary_energy_J_m2": {"r²SCAN": 0.725, "PBEsol": 0.669, "RPBE": 0.643}, "work_of_separation_J_m2": {"r²SCAN": 3.45, "PBEsol": 3.52, "RPBE": 2.94}, "agreement": "The methods agree on the sign of the boundary's energy, and span 11% of r²SCAN's value. The methods agree on the sign of the work of separation, and span 17% of r²SCAN's value.", "r²SCAN_plain_faces": {"about": "r²SCAN relaxed the perfect crystal's slab, 14 Å thick or more and in its smallest repeat, at the flat cut on this plane that the potential found weakest. Where the grains' planes differ, it's the mean of their two slabs. The work to those faces is the work of that cleaving less the boundary's energy.", "work_of_cleaving_the_perfect_crystal_J_m2": 4.17, "work_of_separation_to_those_faces_J_m2": 3.45}, "r²SCAN_form": {"about": "A bond joins atoms within 3.84 Å. An atom is disturbed if its nearest shells, of twelve or more atoms, lie, as a root mean square, over a tenth of the shortest bond from their places in either grain. A hole's radius is the distance from its middle to the nearest nucleus. Counts are for one boundary.", "excess_volume_A3_per_A2": 0.12, "repeat_in_coincidence_cells": 1, "repeat's_area_A2": 54.8, "the_boundary's_plane_is": "a mirror", "disturbed_atoms_per_nm2": 14.6, "net_bonds_missing_per_nm2": 1.8, "bonds_cut_in_separation_per_nm2": 40.1, "shortest_distances_A": {"bicrystal": {"Hf–Hf": 2.95}, "bulk": {"Hf–Hf": 3.13}}, "roomiest_hole's_radius_A": {"bicrystal": 2.46, "bulk": 2.24}}, "r²SCAN_sites": {"about": "The 12 most disturbed of the boundary's unlike sites, and then the bulk's.", "columns": ["element", "height_over_the_boundary_A", "in_each_repeat", "bonds", "shortest_bond_A", "mean_bond_A", "voronoi_volume_A3"], "rows": [["Hf", 0.0, 1, 11, 2.95, 3.05, 20.7], ["Hf", 0.0, 1, 12, 3.2, 3.28, 25.3], ["Hf", 0.0, 1, 12, 3.08, 3.12, 21.4], ["Hf", 0.0, 1, 13, 3.11, 3.32, 25.1], ["Hf", 1.55, 2, 11, 3.01, 3.13, 22.9], ["Hf", 2.26, 2, 12, 2.95, 3.17, 22.3], ["Hf", 2.87, 2, 12, 3.12, 3.2, 23.1], ["Hf", 3.43, 2, 12, 3.0, 3.2, 23.0], ["Hf", 1.59, 2, 12, 3.17, 3.24, 23.9], ["Hf", 4.42, 2, 12, 3.0, 3.19, 22.9], ["Hf", 5.26, 2, 12, 3.0, 3.17, 22.4], ["Hf", 4.56, 2, 12, 3.01, 3.16, 22.2], ["Hf", "bulk", null, 12, 3.13, 3.16, 22.4]]}, "r²SCAN_other_forms": [{"repeat_in_coincidence_cells": 1, "boundary_energy_J_m2": 0.736, "excess_volume_A3_per_A2": 0.12}, {"repeat_in_coincidence_cells": 1, "boundary_energy_J_m2": 0.778, "excess_volume_A3_per_A2": 0.08}], "r²SCAN_structure": {"about": "The relaxed bicrystal, in Cartesian Å. One boundary lies at z = 14.80, and the other at about 0.", "cell": [[3.198, 0.0, 0.0], [-1.599, 17.137, 0.0], [0.0, 0.0, 29.604]], "atoms": ["Hf 0.00 14.20 0.00", "Hf 0.00 9.55 0.00", "Hf 1.60 4.44 0.00", "Hf 1.60 0.17 0.00", "Hf 0.00 2.29 1.54", "Hf 0.00 6.62 1.55", "Hf 1.60 11.89 1.59", "Hf 1.60 16.30 2.26", "Hf 1.60 8.98 2.87", "Hf 1.60 4.52 3.08", "Hf 0.00 14.01 3.43", "Hf 1.60 1.45 3.97", "Hf 0.00 11.17 4.42", "Hf 0.00 6.81 4.56", "Hf 1.60 16.31 5.26", "Hf 0.00 3.72 5.61", "Hf 1.60 8.99 6.08", "Hf 1.60 13.36 6.11", "Hf 1.60 1.49 6.99", "Hf 1.60 5.97 7.15", "Hf 0.00 11.16 7.65", "Hf 0.00 15.65 7.81", "Hf 0.00 3.77 8.69", "Hf 0.00 8.15 8.72", "Hf 1.60 13.41 9.19", "Hf 0.00 0.83 9.54", "Hf 1.60 10.33 10.24", "Hf 1.60 5.96 10.38", "Hf 0.00 15.69 10.83", "Hf 1.60 3.13 11.37", "Hf 0.00 12.62 11.72", "Hf 0.00 8.15 11.93", "Hf 0.00 0.84 12.54", "Hf 0.00 5.25 13.22", "Hf 1.60 10.52 13.25", "Hf 1.60 14.85 13.26", "Hf 1.60 2.94 14.80", "Hf 1.60 7.59 14.80", "Hf 0.00 12.70 14.80", "Hf 0.00 16.97 14.80", "Hf 1.60 14.85 16.35", "Hf 1.60 10.52 16.35", "Hf 0.00 5.25 16.39", "Hf 0.00 0.84 17.06", "Hf 0.00 8.15 17.67", "Hf 0.00 12.62 17.88", "Hf 1.60 3.13 18.23", "Hf 0.00 15.69 18.77", "Hf 1.60 5.96 19.22", "Hf 1.60 10.33 19.36", "Hf 0.00 0.83 20.07", "Hf 1.60 13.41 20.41", "Hf 0.00 8.15 20.88", "Hf 0.00 3.77 20.91", "Hf 0.00 15.65 21.80", "Hf 0.00 11.16 21.95", "Hf 1.60 5.97 22.46", "Hf 1.60 1.49 22.61", "Hf 1.60 13.36 23.50", "Hf 1.60 8.99 23.52", "Hf 0.00 3.72 23.99", "Hf 1.60 16.31 24.34", "Hf 0.00 6.81 25.05", "Hf 0.00 11.17 25.18", "Hf 1.60 1.45 25.63", "Hf 0.00 14.01 26.17", "Hf 1.60 4.52 26.52", "Hf 1.60 8.98 26.73", "Hf 1.60 16.30 27.34", "Hf 1.60 11.89 28.02", "Hf 0.00 6.62 28.05", "Hf 0.00 2.29 28.06"]}, "notes_on_the_results": {"doubts": ["Few or none of the search's random starts led straight to this form, so a lower one may well exist.", "In r²SCAN and RPBE the cleaved cell is spin-polarised."]}, "run_times": ["search for the boundary's low forms, on the learned potential NEP89 (in LAMMPS) and the learned potential PET-MAD, 2 runs: 276 to 298 s each on 16 vCPUs (AMD EPYC, Intel Xeon).", "r²SCAN relaxation of the bulk, in our DFT code (2 atoms): 24 s on 16 vCPUs (AMD EPYC).", "r²SCAN relaxation of one form of the boundary, with single points of it and of the perfect crystal, in our DFT code, 3 runs (68 to 72 atoms): 355 to 584 s each on 16 vCPUs (AMD EPYC, Intel Xeon).", "r²SCAN single points of the bicrystal and the perfect crystal, in our DFT code (72 atoms): 1,744 s on 16 vCPUs (AMD EPYC 9R45).", "search for the weakest cut, on the learned potential PET-MAD (72 atoms): 32 s on 16 vCPUs (Intel Xeon).", "r²SCAN relaxation and single point of the cleaved cell, in our DFT code, 2 runs (72 atoms): 21,433 to 34,718 s each on 16 vCPUs (Intel Xeon).", "PBEsol relaxation of the bulk, in our DFT code (2 atoms): 19 s on 16 vCPUs (AMD EPYC).", "PBEsol single points of the bicrystal and the perfect crystal, in our DFT code (72 atoms): 33 s on one H100.", "PBEsol single point of the cleaved cell, in our DFT code (72 atoms): 45 s on one H100.", "RPBE relaxation of the bulk, in our DFT code (2 atoms): 31 s on 16 vCPUs (Intel Xeon).", "RPBE single points of the bicrystal and the perfect crystal, in our DFT code (72 atoms): 35 s on one H100.", "RPBE single point of the cleaved cell, in our DFT code (72 atoms): 103 s on one H100.", "r²SCAN single points of the bicrystal and the perfect crystal, in our DFT code, 2 runs (68 atoms): 77 s each on one H100.", "search for the perfect crystal's weakest flat cut, on the learned potential PET-MAD (36 atoms): 22 s on 8 vCPUs (AMD EPYC).", "r²SCAN relaxation and single point of the cleaved cell, in our DFT code (36 atoms): 231 s on one H100."]}